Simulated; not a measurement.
{"formula": "Ba3Zn2(BO3)3F", "space_group": "Pnma", "property": "elastic stiffness", "method": {"name": "r²SCAN, from the stresses under small strains with the atoms relaxed, at 0 K", "program": "dft", "known_error": "In our tests of r²SCAN on semiconductors and insulators without moments, the bulk modulus was typically 6% from the measured one (167 crystals), and the shear modulus 4%, mostly too high (57)."}, "notes": ["The remaining notes are on the crystal's structure and ground state.", "The gap in r²SCAN is typically 20 to 30% too narrow, by our tests."], "caution": "Some of these results are doubtful; see the notes after them.", "values": {"bulk_modulus_GPa": null, "shear_modulus_GPa": null, "young_modulus_GPa": null, "poisson_ratio": null, "elastically_stable": null, "elastic_constants_GPa": null, "density_g_per_cm3": 4.86}, "structure": {"cell": {"a": 8.126, "b": 17.39, "c": 7.137}, "sites": [["Ba", "4c", 0.1841, 0.25, 0.1371], ["Ba", "8d", 0.039, 0.1215, 0.6537], ["Zn", "8d", 0.0688, 0.5822, 0.909], ["B", "4c", 0.3083, 0.25, 0.5619], ["B", "8d", 0.2507, 0.0392, 0.0977], ["O", "4c", 0.2513, 0.25, 0.742], ["O", "8d", 0.0888, 0.5506, 0.6547], ["O", "8d", 0.1632, 0.0996, 0.0213], ["O", "8d", 0.1638, 0.6828, 0.9625], ["O", "8d", 0.1831, 0.5328, 0.115], ["F", "4c", -0.0054, 0.25, 0.4364]], "relaxed_in": "r²SCAN", "starting_structure": "a calculated one from the Materials Project"}, "ground_state": {"method": "r²SCAN", "program": "dft", "energy_above_hull_meV_per_atom": 10, "magnetic_order": "none"}, "notes_on_the_results": {"notes": ["A strain of about 1% moves atoms by up to 0.63 Å, too far for the stresses to be taken as linear in it, so there are no reliable elastic constants. The crystal is very soft along that motion, or unstable. Atoms of the site O4, counting that element's sites in the structure's order, move furthest, one of them roughly along [2−1−1], under the strain ε₁ = +1%, ε₄ = +1.5% (x along a and y in the plane of a and b).", "A linear fit to the stresses all the same gives, in GPa, C₁₁ = −25.9, C₁₂ = 35.2, C₁₃ = 21.4, C₂₂ = 141, C₂₃ = 45.3, C₃₃ = 91.9, C₄₄ = 23.2, C₅₅ = 27.3, C₆₆ = 10.1 (atoms relaxed under strains of about 1%, x along a and y in the plane of a and b). By those the crystal would be mechanically unstable, but such a fit can't show that it is. These numbers may be far off, and don't count as results."]}, "run_times": {"this_property": ["r²SCAN relaxation in a fixed cell for the elastic constants, 5 runs (72 atoms, 24 k-points): from 58 s (6 steps) to 2.1 min (13 steps) on 16 vCPUs (AMD EPYC), summing to 7.3 min.", "r²SCAN relaxation in a fixed cell for the elastic constants (72 atoms, 24 k-points, 16 steps): 10 s on one H100 GPU.", "Together these used 1.9 vCPU-hours and 10 s of an H100."]}}